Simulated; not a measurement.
{"formula": "Ti2Pt2SnSi", "space_group": "Pm", "property": "point defect", "of": {"defect": "Ge on Si's site", "site": ["Si", "1b", 0.619, 0.5, 0.3671]}, "method": {"name": "HSE06 supercell at one k-point, with the atoms held where r²SCAN left them after a search in PBEsol, and corrected for its size", "program": "VASP 6.6.1, with our DFT code for the band gap and the permittivities, and pydefect 0.10.1 for the correction"}, "notes": ["An electron that might trap itself beside it wasn't sought. Only the nearest neighbours are listed, so longer bonds may be left out.", "The remaining notes are on the crystal's structure and ground state.", "In an intermetallic compound, boride, carbide or silicide of a transition metal, the gap in r²SCAN can be too wide as well as too narrow.", "With spin–orbit coupling a gap in r²SCAN is usually too narrow, so it needn't be nearer the real one than the gap without."], "caution": "The crystal's structure or ground state is in some doubt; see the notes after the results.", "values": {"host_band_gap_eV": 1.43, "stable_charges": [0], "transition_levels": []}, "structure": {"cell": {"a": 10.441, "b": 4.257, "c": 10.469, "beta": 109.44}, "sites": [["Ti", "1a", 0, 0, 0], ["Ti", "1a", 0.2426, 0, 0.7536], ["Ti", "1a", 0.4903, 0, 0.4848], ["Ti", "1a", 0.751, 0, 0.2467], ["Ti", "1b", 0.1201, 0.5, 0.3632], ["Ti", "1b", 0.3687, 0.5, 0.1199], ["Ti", "1b", 0.627, 0.5, 0.8765], ["Ti", "1b", 0.8658, 0.5, 0.6202], ["Pt", "1a", 0.239, 0, 0.9987], ["Pt", "1a", 0.4962, 0, 0.7466], ["Pt", "1a", 0.7326, 0, 0.4838], ["Pt", "1a", 0.9999, 0, 0.2391], ["Pt", "1b", 0.1178, 0.5, 0.6361], ["Pt", "1b", 0.3673, 0.5, 0.357], ["Pt", "1b", 0.635, 0.5, 0.1321], ["Pt", "1b", 0.882, 0.5, 0.8826], ["Sn", "1a", 0.4977, 0, -0.0001], ["Sn", "1a", 0.7478, 0, 0.7452], ["Sn", "1a", 0.9951, 0, 0.4955], ["Sn", "1b", 0.3669, 0.5, 0.6165], ["Si", "1a", 0.2455, 0, 0.243], ["Si", "1b", 0.1203, 0.5, 0.8757], ["Si", "1b", 0.619, 0.5, 0.3671], ["Si", "1b", 0.875, 0.5, 0.1223]], "relaxed_in": "r²SCAN", "starting_structure": "a calculated one from the Open Quantum Materials Database"}, "ground_state": {"method": "r²SCAN", "program": "our DFT code", "energy_above_hull_meV_per_atom": 27, "magnetic_order": "none"}, "notes_on_the_results": {"notes": ["Charges from +2 to −2 were calculated, in a supercell of 72 atoms whose images lie 10.4 Å apart. There, at one mean-value k-point, away from Γ, VASP relaxed 17 defect structures with PBEsol, and then, with r²SCAN, the best at each charge that the defect held. A relaxation stops, often at its first step in the second functional, once it is predicted to gain under 4 meV more in the first or 8 meV in the second, and that gain is counted. One that runs out of steps may have up to 50 meV left. The size correction (after Kumagai and Oba) uses a static permittivity of 23. Of three sites it is on the one that is lowest at a charge of 0, by 0.01 and 0.02 eV in PBEsol. Its other charges were started only there, and on another site its levels may differ. Of the four sites that Si has, only three were calculated.", "VASP then ran HSE06 on one of the defect's structures and on the perfect cell, with the atoms held. Those are the states that were stable in r²SCAN or might become so, and the hybrid hasn't tested any other charge. The valence-band top is the perfect cell's highest level, moved by r²SCAN's step from its k-point to the true top, and the gap of 1.4 eV is HSE06's by our DFT code. These values leave out spin–orbit coupling, which narrows the ground state's gap by 0.12 eV.", "The defect is neutral at every Fermi level, with no level found in the gap. No positive state was found to be stable in the gap. No negative state was found to be stable in the gap.", "Counting from the valence-band top, the study from r²SCAN's energies, in the same gap, has no level in the gap.", "At a charge of 0, it has 4 Pt at 2.58 to 2.64 Å and 6 Ti at 3.00 to 3.04 Å, where Si had 4 Pt at 2.52 to 2.59 Å and 6 Ti at 2.99 to 3.03 Å.", "The remaining notes are on the crystal's structure and ground state.", "The ground state's band edges weren't searched for again with spin–orbit coupling, so its gap with that may be too wide."], "on_the_method": {"known_error": "This sort of defect wasn't checked systematically, but donors' levels deeper than 0.1 eV were 0.3 eV from measured ones on average, and anion vacancies' 0.5 eV."}}, "run_times": {"this_property": ["Our DFT code, r²SCAN single point (24 atoms, 24 k-points): 27 s on 4 vCPUs (AMD EPYC).", "Our DFT code, HSE06 single point with band energies (24 atoms, 48 k-points, bands at 1 k-point): 5.6 min on 32 vCPUs (Intel Xeon).", "Our DFT code, r²SCAN single point with band energies (24 atoms, 48 k-points, bands at 4 k-points): 14 s on 16 vCPUs (AMD EPYC).", "Our DFT code, r²SCAN DFPT Γ-point phonons, permittivity and Born charges with their ground state (24 atoms, 60 k-points, further k-points of its own for the field's response): 6.5 min on 16 vCPUs (AMD EPYC).", "pydefect, finite-size charge corrections, 12 runs: 2 to 3 s each on 4 vCPUs (AMD EPYC), summing to 28 s.", "Its runs, timed or not, include those on the perfect crystal, and the semilocal search for the defect's structures."]}}